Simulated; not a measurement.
{"formula": "Sc3In3TiS8", "space_group": "R-3m", "property": "lattice thermal conductivity", "of": {"temperature_K": 300}, "method": {"name": "harmonic phonons by finite displacements in r²SCAN", "program": "Our DFT code for the forces and phonopy 4.13 for the interpolation, with our own scripts for the force constants and sums", "known_error": "In our tests of r²SCAN, 11 of 136 crystals with a measured structure had an imaginary mode, and in 7 crystals whose lowest mode was at 20i to 73i cm⁻¹, VASP's lay within 9 cm⁻¹ of it."}, "notes": ["The electrons are smeared by 0.15 eV, which weakens any anomaly that comes from the Fermi surface.", "In a metal an imaginary mode can depend on the functional: in our test on a compound without moments, one of about 70i cm⁻¹ in r²SCAN was a real 75 in PBEsol.", "The k-points can move a metal's low modes far: in our tests a denser mesh raised one by half in one metal, and made a large imaginary one real in another."], "caution": "The crystal's structure or ground state is in some doubt; see the notes after the results.", "values": {"conductivity_W_per_m_K": null}, "structure": {"cell": {"a": 7.357, "c": 22.138}, "sites": [["Sc", "9d", 0.5, 0, 0.5], ["In", "9e", 0.5, 0, 0], ["Ti", "3b", 0, 0, 0.5], ["S", "6c", 0, 0, 0.2313], ["S", "18h", 0.1592, 0.8408, 0.5638]], "relaxed_in": "r²SCAN", "starting_structure": "a calculated one from the Alexandria database"}, "ground_state": {"method": "r²SCAN", "program": "our DFT code", "energy_above_hull_meV_per_atom": 56, "magnetic_order": "none"}, "notes_on_the_results": {"notes": ["No conductivity was calculated, since the Boltzmann equation needs every phonon to be real.", "There are imaginary modes at 3 of the 4 wavevectors that were calculated. The lowest calculated mode is 18i cm⁻¹ at Γ. It has 99% of its kinetic energy on In, and moves the atoms mostly along c. In moves furthest. So the crystal, as calculated, would probably distort at 0 K, unless zero-point motion prevents it. Heat can make such a structure stable, which harmonic phonons can't show.", "The remaining notes are on the crystal's structure and ground state.", "The ground state's bands, in r²SCAN, touch or overlap only slightly, and that functional can close a real gap."]}, "run_times": {"this_property": ["Our DFT code, r²SCAN single point (15 atoms, 128 k-points): 20 s on 4 vCPUs (AMD EPYC).", "Our DFT code, r²SCAN single point, 99 runs: from 15 s (15 atoms, 400 k-points) to 3.8 min (30 atoms, 200 k-points) on 16 vCPUs, summing to 2.4 h.", "phonopy, phonon spectrum and thermal properties from given force constants (15 atoms): 2 s on 4 vCPUs (AMD EPYC).", "phonopy, phonon density of states from given force constants (15 atoms): 2 s on 4 vCPUs (AMD EPYC).", "Together these used 38 vCPU-hours."]}}